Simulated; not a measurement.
{"series": "Core levels after adsorption of the disubstituted silanes, SiH2X2, on bare Cu(111)", "what_changes": "the group X", "about": "These values are gathered from the members' own records, and the series may have further members that aren't given here. A pair of members is compared in the methods that have both. The methods disagree on it if two put it in opposite orders, each by more than any stated margin, and it's otherwise too close to tell if one is within that margin. Signs are counted likewise. A percentage is null where the mean size is within the margin. Agreement between methods doesn't show that they're right.", "quantities": [{"quantity": "Si 2p3/2 binding energy from the Fermi level, in eV", "methods_and_checks": ["Plane-wave PAW DFT in VASP 6.6.1, as the difference of total energies with and without a core hole, corrected on a surface for the hole's periodic images. Each functional takes the same structure, which r²SCAN+rVV10 in our DFT code relaxed, mostly from a learned potential's proposal. Each element's binding energies are tied to one measured line, so the functionals' agreement on their size shows little, and it's their changes between members that test them. The runs have a frozen core, and on our test molecules r²SCAN's 2p shifts of Al, Si, P and S were on average 6 to 7% larger than all-electron PySCF's, by up to 0.6 eV, and some metals' were off by as large a share or more. A small shift whose initial- and final-state parts nearly cancel can be off by a larger one. A member with unlike atoms of an element gives the sort that its note names. Unless the quantity names an element, that atom can be of another element from one member to the next, as the one that binds comes first. Outside metals each face has its own zero, its vacuum level, so a change of binding energy between faces includes that of their potentials, and spectra wouldn't show it as it stands. Members can differ in their site and coverage, and their own records have the known errors."], "members": [{"member": "SiH2Me2", "note": "2p3/2 of Si in SiH2Me2, bonded to 2 H and 2 C, and to 2 Cu of the surface; its sort is unchecked against measurements", "r²SCAN": 100.24, "RPBE": 100.26, "PBEsol": 100.26}, {"member": "SiH2Cl2", "note": "2p3/2 of Si in SiH2Cl2, bonded to 2 H and 2 Cl, and to 2 Cu of the surface; its sort is unchecked against measurements", "r²SCAN": 101.41, "RPBE": 101.35, "PBEsol": 101.34}, {"member": "SiH2I2", "note": "2p3/2 of Si in SiH2I2, bonded to 2 H, and to 2 Cu of the surface; its own record has a doubt; its sort is unchecked against measurements", "r²SCAN": 100.17, "RPBE": 100.19, "PBEsol": 100.21}, {"member": "SiH2(NMe2)2", "note": "2p3/2 of Si in SiH2(NMe2)2, bonded to 2 H and 2 N, and to 2 Cu of the surface; its sort is unchecked against measurements", "r²SCAN": 100.8, "RPBE": 100.8, "PBEsol": 100.75}, {"member": "SiH2(NEt2)2", "note": "2p3/2 of Si in SiH2(NEt2)2, bonded to 2 H and 2 N, and to 2 Cu of the surface; its sort is unchecked against measurements", "r²SCAN": 100.73, "RPBE": 100.74, "PBEsol": 100.7}, {"member": "SiH2(NHtBu)2", "note": "2p3/2 of Si in SiH2(NHtBu)2, bonded to 2 H and 2 N, and to 2 Cu of the surface; its sort is unchecked against measurements", "r²SCAN": 100.88, "RPBE": 100.86, "PBEsol": 100.83}], "agreement": {"margin": 0.1, "all methods": {"on_each_member's_sign": {"agree": 6, "disagree": 0}, "on_each_pair's_order": {"agree": 12, "disagree": 0, "too_close_to_tell": 3}}, "RPBE against r²SCAN": {"on_each_member's_sign": {"agree": 6, "disagree": 0}, "on_each_pair's_order": {"agree": 12, "disagree": 0, "too_close_to_tell": 3}, "mean_difference": -0.005, "mean_absolute_difference_as_percent_of_the_mean_size": 0.0, "mean_absolute_difference_in_changes_between_members_as_percent_of_their_mean_size": 6.5}, "PBEsol against r²SCAN": {"on_each_member's_sign": {"agree": 6, "disagree": 0}, "on_each_pair's_order": {"agree": 12, "disagree": 0, "too_close_to_tell": 3}, "mean_difference": -0.0233, "mean_absolute_difference_as_percent_of_the_mean_size": 0.0, "mean_absolute_difference_in_changes_between_members_as_percent_of_their_mean_size": 9.5}}}, {"quantity": "shift of the named atom's line from the free molecule's, in eV", "methods_and_checks": ["Plane-wave PAW DFT in VASP 6.6.1, as the difference of total energies with and without a core hole, corrected on a surface for the hole's periodic images. Each functional takes the same structure, which r²SCAN+rVV10 in our DFT code relaxed, mostly from a learned potential's proposal. Each element's binding energies are tied to one measured line, so the functionals' agreement on their size shows little, and it's their changes between members that test them. The runs have a frozen core, and on our test molecules r²SCAN's 2p shifts of Al, Si, P and S were on average 6 to 7% larger than all-electron PySCF's, by up to 0.6 eV, and some metals' were off by as large a share or more. A small shift whose initial- and final-state parts nearly cancel can be off by a larger one. A member with unlike atoms of an element gives the sort that its note names. Unless the quantity names an element, that atom can be of another element from one member to the next, as the one that binds comes first. Outside metals each face has its own zero, its vacuum level, so a change of binding energy between faces includes that of their potentials, and spectra wouldn't show it as it stands. Members can differ in their site and coverage, and their own records have the known errors."], "members": [{"member": "SiH2Me2", "note": "2p3/2 of Si in SiH2Me2, bonded to 2 H and 2 C, and to 2 Cu of the surface; counted from free SiH2Me2's Si bonded to 2 H and 2 C; its sort is unchecked against measurements", "r²SCAN": -1.19, "RPBE": -1.38, "PBEsol": -1.11}, {"member": "SiH2Cl2", "note": "2p3/2 of Si in SiH2Cl2, bonded to 2 H and 2 Cl, and to 2 Cu of the surface; counted from free SiH2Cl2's Si bonded to 2 H and 2 Cl; its sort is unchecked against measurements", "r²SCAN": -2.59, "RPBE": -2.73, "PBEsol": -2.47}, {"member": "SiH2I2", "note": "2p3/2 of Si in SiH2I2, bonded to 2 H, and to 2 Cu of the surface; counted from free SiH2I2's Si bonded to 2 H and 2 I; its own record has a doubt; its sort is unchecked against measurements", "r²SCAN": -3.01, "RPBE": -3.05, "PBEsol": -2.83}, {"member": "SiH2(NMe2)2", "note": "2p3/2 of Si in SiH2(NMe2)2, bonded to 2 H and 2 N, and to 2 Cu of the surface; counted from free SiH2(NMe2)2's Si bonded to 2 H and 2 N; its sort is unchecked against measurements", "r²SCAN": -0.68, "RPBE": -0.85, "PBEsol": -0.6}, {"member": "SiH2(NEt2)2", "note": "2p3/2 of Si in SiH2(NEt2)2, bonded to 2 H and 2 N, and to 2 Cu of the surface; counted from free SiH2(NEt2)2's Si bonded to 2 H and 2 N; its sort is unchecked against measurements", "r²SCAN": -0.53, "RPBE": -0.68, "PBEsol": -0.44}, {"member": "SiH2(NHtBu)2", "note": "2p3/2 of Si in SiH2(NHtBu)2, bonded to 2 H and 2 N, and to 2 Cu of the surface; counted from free SiH2(NHtBu)2's Si bonded to 2 H and 2 N; its sort is unchecked against measurements", "r²SCAN": -0.54, "RPBE": -0.69, "PBEsol": -0.46}], "agreement": {"margin": 0.1, "all methods": {"on_each_member's_sign": {"agree": 6, "disagree": 0}, "on_each_pair's_order": {"agree": 14, "disagree": 0, "too_close_to_tell": 1}}, "RPBE against r²SCAN": {"on_each_member's_sign": {"agree": 6, "disagree": 0}, "on_each_pair's_order": {"agree": 14, "disagree": 0, "too_close_to_tell": 1}, "mean_difference": -0.14, "mean_absolute_difference_as_percent_of_the_mean_size": 9.8, "mean_absolute_difference_in_changes_between_members_as_percent_of_their_mean_size": 4.4}, "PBEsol against r²SCAN": {"on_each_member's_sign": {"agree": 6, "disagree": 0}, "on_each_pair's_order": {"agree": 14, "disagree": 0, "too_close_to_tell": 1}, "mean_difference": 0.105, "mean_absolute_difference_as_percent_of_the_mean_size": 7.4, "mean_absolute_difference_in_changes_between_members_as_percent_of_their_mean_size": 3.3}}}, {"quantity": "C 1s binding energy from the Fermi level, in eV", "methods_and_checks": ["Plane-wave PAW DFT in VASP 6.6.1, as the difference of total energies with and without a core hole, corrected on a surface for the hole's periodic images. Each functional takes the same structure, which r²SCAN+rVV10 in our DFT code relaxed, mostly from a learned potential's proposal. Each element's binding energies are tied to one measured line, so the functionals' agreement on their size shows little, and it's their changes between members that test them. The runs have a frozen core, and on our test molecules r²SCAN's 2p shifts of Al, Si, P and S were on average 6 to 7% larger than all-electron PySCF's, by up to 0.6 eV, and some metals' were off by as large a share or more. A small shift whose initial- and final-state parts nearly cancel can be off by a larger one. A member with unlike atoms of an element gives the sort that its note names. Unless the quantity names an element, that atom can be of another element from one member to the next, as the one that binds comes first. Outside metals each face has its own zero, its vacuum level, so a change of binding energy between faces includes that of their potentials, and spectra wouldn't show it as it stands. Members can differ in their site and coverage, and their own records have the known errors."], "members": [{"member": "SiH2Me2", "note": "1s of C in SiH2Me2, bonded to 3 H and Si; its sort is unchecked against measurements", "r²SCAN": 284.04, "RPBE": 284.09, "PBEsol": 284.04}, {"member": "SiH2(NMe2)2", "note": "1s of C in SiH2(NMe2)2, bonded to 3 H and N; its own record has a doubt; its sort is unchecked against measurements. With a hole in every cell the work function is under 2 eV, so the species probably draws too many electrons.", "r²SCAN": 285.96, "RPBE": 285.97, "PBEsol": 285.86}, {"member": "SiH2(NEt2)2", "note": "1s of C in SiH2(NEt2)2, bonded to 2 H, N and C; its sort is unchecked against measurements", "r²SCAN": 285.9, "RPBE": 285.92, "PBEsol": 285.85}, {"member": "SiH2(NHtBu)2", "note": "1s of C in SiH2(NHtBu)2, bonded to N and 3 C; its own record has a doubt; its sort is unchecked against measurements", "r²SCAN": 286.35, "RPBE": 286.37, "PBEsol": 286.37}], "agreement": {"margin": 0.1, "all methods": {"on_each_member's_sign": {"agree": 4, "disagree": 0}, "on_each_pair's_order": {"agree": 5, "disagree": 0, "too_close_to_tell": 1}}, "RPBE against r²SCAN": {"on_each_member's_sign": {"agree": 4, "disagree": 0}, "on_each_pair's_order": {"agree": 5, "disagree": 0, "too_close_to_tell": 1}, "mean_difference": 0.025, "mean_absolute_difference_as_percent_of_the_mean_size": 0.0, "mean_absolute_difference_in_changes_between_members_as_percent_of_their_mean_size": 1.7}, "PBEsol against r²SCAN": {"on_each_member's_sign": {"agree": 4, "disagree": 0}, "on_each_pair's_order": {"agree": 5, "disagree": 0, "too_close_to_tell": 1}, "mean_difference": -0.0325, "mean_absolute_difference_as_percent_of_the_mean_size": 0.0, "mean_absolute_difference_in_changes_between_members_as_percent_of_their_mean_size": 5.9}}}, {"quantity": "shift from the substrate's own line, of a surface atom that the species has changed, in eV", "methods_and_checks": ["Plane-wave PAW DFT in VASP 6.6.1, as the difference of total energies with and without a core hole, corrected on a surface for the hole's periodic images. Each functional takes the same structure, which r²SCAN+rVV10 in our DFT code relaxed, mostly from a learned potential's proposal. Each element's binding energies are tied to one measured line, so the functionals' agreement on their size shows little, and it's their changes between members that test them. The runs have a frozen core, and on our test molecules r²SCAN's 2p shifts of Al, Si, P and S were on average 6 to 7% larger than all-electron PySCF's, by up to 0.6 eV, and some metals' were off by as large a share or more. A small shift whose initial- and final-state parts nearly cancel can be off by a larger one. A member with unlike atoms of an element gives the sort that its note names. Unless the quantity names an element, that atom can be of another element from one member to the next, as the one that binds comes first. Outside metals each face has its own zero, its vacuum level, so a change of binding energy between faces includes that of their potentials, and spectra wouldn't show it as it stands. Members can differ in their site and coverage, and their own records have the known errors."], "members": [{"member": "SiH2Me2", "note": "2p3/2 of surface Cu bonded to H and 9 Cu, and to Si of the species; its sort is unchecked against measurements", "r²SCAN": 0.53, "RPBE": 0.52, "PBEsol": 0.53}, {"member": "SiH2Cl2", "note": "2p3/2 of surface Cu bonded to H and 9 Cu, and to Si of the species; its sort is unchecked against measurements", "r²SCAN": 0.62, "RPBE": 0.61, "PBEsol": 0.63}, {"member": "SiH2I2", "note": "2p3/2 of surface Cu bonded to 9 Cu, and to Si and I of the species; its own record has a doubt; its sort is unchecked against measurements", "r²SCAN": 0.3, "RPBE": 0.29, "PBEsol": 0.29}, {"member": "SiH2(NMe2)2", "note": "2p3/2 of surface Cu bonded to 9 Cu, and to N of the species; its sort is unchecked against measurements", "r²SCAN": -0.22, "RPBE": -0.22, "PBEsol": -0.22}, {"member": "SiH2(NEt2)2", "note": "2p3/2 of surface Cu bonded to 9 Cu, and to N of the species; its sort is unchecked against measurements", "r²SCAN": -0.24, "RPBE": -0.25, "PBEsol": -0.25}, {"member": "SiH2(NHtBu)2", "note": "2p3/2 of surface Cu bonded to 9 Cu, and to N of the species; its sort is unchecked against measurements", "r²SCAN": -0.22, "RPBE": -0.23, "PBEsol": -0.22}], "agreement": {"margin": 0.1, "all methods": {"on_each_member's_sign": {"agree": 6, "disagree": 0}, "on_each_pair's_order": {"agree": 11, "disagree": 0, "too_close_to_tell": 4}}, "RPBE against r²SCAN": {"on_each_member's_sign": {"agree": 6, "disagree": 0}, "on_each_pair's_order": {"agree": 11, "disagree": 0, "too_close_to_tell": 4}, "mean_difference": -0.00833, "mean_absolute_difference_as_percent_of_the_mean_size": 2.3, "mean_absolute_difference_in_changes_between_members_as_percent_of_their_mean_size": 0.7}, "PBEsol against r²SCAN": {"on_each_member's_sign": {"agree": 6, "disagree": 0}, "on_each_pair's_order": {"agree": 11, "disagree": 0, "too_close_to_tell": 4}, "mean_difference": -0.00167, "mean_absolute_difference_as_percent_of_the_mean_size": 1.4, "mean_absolute_difference_in_changes_between_members_as_percent_of_their_mean_size": 1.8}}}, {"quantity": "N 1s binding energy from the Fermi level, in eV", "methods_and_checks": ["Plane-wave PAW DFT in VASP 6.6.1, as the difference of total energies with and without a core hole, corrected on a surface for the hole's periodic images. Each functional takes the same structure, which r²SCAN+rVV10 in our DFT code relaxed, mostly from a learned potential's proposal. Each element's binding energies are tied to one measured line, so the functionals' agreement on their size shows little, and it's their changes between members that test them. The runs have a frozen core, and on our test molecules r²SCAN's 2p shifts of Al, Si, P and S were on average 6 to 7% larger than all-electron PySCF's, by up to 0.6 eV, and some metals' were off by as large a share or more. A small shift whose initial- and final-state parts nearly cancel can be off by a larger one. A member with unlike atoms of an element gives the sort that its note names. Unless the quantity names an element, that atom can be of another element from one member to the next, as the one that binds comes first. Outside metals each face has its own zero, its vacuum level, so a change of binding energy between faces includes that of their potentials, and spectra wouldn't show it as it stands. Members can differ in their site and coverage, and their own records have the known errors."], "members": [{"member": "SiH2(NMe2)2", "note": "1s of N in SiH2(NMe2)2, bonded to 2 C and Si, and to Cu of the surface; its sort is unchecked against measurements", "r²SCAN": 398.9, "RPBE": 398.94, "PBEsol": 399.02}, {"member": "SiH2(NEt2)2", "note": "1s of N in SiH2(NEt2)2, bonded to 2 C and Si, and to Cu of the surface; its sort is unchecked against measurements", "r²SCAN": 398.61, "RPBE": 398.66, "PBEsol": 398.74}, {"member": "SiH2(NHtBu)2", "note": "1s of N in SiH2(NHtBu)2, bonded to H, C and Si, and to Cu of the surface; its sort is unchecked against measurements", "r²SCAN": 398.53, "RPBE": 398.56, "PBEsol": 398.61}], "agreement": {"margin": 0.1, "all methods": {"on_each_member's_sign": {"agree": 3, "disagree": 0}, "on_each_pair's_order": {"agree": 2, "disagree": 0, "too_close_to_tell": 1}}, "RPBE against r²SCAN": {"on_each_member's_sign": {"agree": 3, "disagree": 0}, "on_each_pair's_order": {"agree": 2, "disagree": 0, "too_close_to_tell": 1}, "mean_difference": 0.04, "mean_absolute_difference_as_percent_of_the_mean_size": 0.0, "mean_absolute_difference_in_changes_between_members_as_percent_of_their_mean_size": 5.4}, "PBEsol against r²SCAN": {"on_each_member's_sign": {"agree": 3, "disagree": 0}, "on_each_pair's_order": {"agree": 2, "disagree": 0, "too_close_to_tell": 1}, "mean_difference": 0.11, "mean_absolute_difference_as_percent_of_the_mean_size": 0.0, "mean_absolute_difference_in_changes_between_members_as_percent_of_their_mean_size": 13.5}}}]}